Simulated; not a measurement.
{"formula": "CdZn3O4", "space_group": "Pmn2_1", "property": "point defect", "of": {"defect": "Cd vacancy"}, "method": {"name": "HSE06 supercell at one k-point, with the atoms held where r²SCAN left them after a search in PBEsol, and corrected for its size", "program": "VASP 6.6.1, with our DFT code for the band gap and the permittivities, and pydefect 0.10.1 for the correction", "known_error": "This sort of defect wasn't checked systematically, but donors' levels deeper than 0.1 eV were 0.3 eV from measured ones on average, and anion vacancies' 0.5 eV; it binds localised holes less deeply than our study in r²SCAN, by up to 2 eV in the widest gaps."}, "notes": ["Charges from +4 to −2 were calculated, in a supercell of 64 atoms whose images lie 10.3 Å apart. There, at one mean-value k-point, away from Γ, VASP relaxed 22 defect structures with PBEsol, and then, with r²SCAN, the best at each charge that the defect held. A relaxation stops, often at its first step in the second functional, once it is predicted to gain under 4 meV more in the first or 8 meV in the second, and that gain is counted. One that runs out of steps may have up to 50 meV left. The size correction (after Kumagai and Oba) uses a static permittivity of 9.7 to 10.6 by axis.", "At a charge of 0 or above, the vacancy's holes can bond the anions around it in many ways. So further starting structures brought those anions together, or moved one towards the empty site. The most promising new structures, if any, were also relaxed in r²SCAN, and count where it finds them clearly lower. A still lower one isn't ruled out.", "Only the nearest neighbours are listed, so longer bonds may be left out.", "The remaining notes are on the crystal's structure and ground state.", "The gap of an oxide of Zn, Cd, In or tetravalent Sn in r²SCAN is often half the real one."], "caution": "Some of these results are doubtful; see the notes after them.", "structure": {"cell": {"a": 6.657, "b": 5.757, "c": 5.338}, "sites": [["Cd", "2a", 0, 0.1637, 0], ["Zn", "2a", 0, 0.8226, 0.4986], ["Zn", "4b", 0.2486, 0.3361, 0.5005], ["O", "2a", 0, 0.1585, 0.583], ["O", "2a", 0, 0.8025, 0.129], ["O", "4b", 0.2325, 0.6545, 0.6319]], "relaxed_in": "r²SCAN", "starting_structure": "a calculated one from the Alexandria database"}, "values": {"host_band_gap_eV": 1.99, "stable_charges": [2, 1, -1, -2], "transition_levels": [{"charges": "+2/+1", "above_valence_band_eV": 0.4, "below_conduction_band_eV": 1.58}, {"charges": "+1/-1", "above_valence_band_eV": 0.6, "below_conduction_band_eV": 1.39}, {"charges": "-1/-2", "above_valence_band_eV": 1.07, "below_conduction_band_eV": 0.91}]}, "ground_state": {"method": "r²SCAN", "program": "our DFT code", "energy_above_hull_meV_per_atom": 25, "magnetic_order": "none"}, "notes_on_the_results": {"notes": ["VASP then ran HSE06 on five of the defect's structures and on the perfect cell, with the atoms held. Those are the states that were stable in r²SCAN or might become so, and the hybrid hasn't tested any other charge. The valence-band top is the perfect cell's highest level, moved by r²SCAN's step from its k-point to the true top, and the gap of 2.0 eV is HSE06's by our DFT code.", "As the Fermi level rises through the gap, the defect's charge goes from +2 to +1, then −1, then −2. (+2/+1) lies 0.40 eV above the valence-band top and 1.58 eV below the conduction-band bottom. (+1/−1) lies 0.60 eV above the valence-band top and 1.39 eV below the conduction-band bottom. It takes more than one electron at once (negative U), and there the charge 0 lies 0.47 eV higher. (−1/−2) lies 1.07 eV above the valence-band top and 0.91 eV below the conduction-band bottom.", "Counting from the valence-band top, the study from r²SCAN's energies, in the same gap, has (+2/+1) at 0.32 eV; (+1/−1) unsettled at 0.38 eV; (−1/−2) at 1.21 eV. That study's energy at a charge of −1 isn't plain r²SCAN's, whose self-interaction tends to spread a carrier. The trapped hole's energy is taken from its orbital, as calculated in the same structure without that carrier. Not all of that study's levels are settled.", "At a charge of −2, its 4 nearest O (at first 2.18 to 2.23 Å away) move by 0.1 to 0.3 Å outwards. At a charge of −1, with one unpaired electron and 69% of the atoms' spin on one O, its 4 nearest O (at first 2.18 to 2.23 Å away) move by up to 0.3 Å outwards. At a charge of +1, with one unpaired electron and 94% of the atoms' spin on two O, one O atom nearby moves 1.2 Å, and then has 1 O at 1.35 Å, while one other O atom moves 1.1 Å. At a charge of +2, one O atom nearby moves 2.5 Å, into the empty site, and then has 2 O at 1.48 to 1.52 Å.", "At a charge of +1, HSE06 leaves a force of 1.1 eV/Å, net of any in the perfect cell, on an atom, so that state might gain up to some tenths of an eV by relaxing. With self-interaction taken out, the study in r²SCAN traps a hole 1.21 eV from the valence-band top, at a charge of −1. Methods can differ by half an eV or more on such a carrier, even on one structure.", "The remaining notes are on the crystal's structure and ground state.", "Learned potentials relaxed some other structures of this formula and put them higher, and DFT didn't calculate them, so one may still be lower."]}, "run_times": {"this_property": ["Our DFT code, r²SCAN single point (16 atoms, 48 k-points): 13 s on 4 vCPUs (Intel Xeon).", "Our DFT code, HSE06 single point (16 atoms, 90 k-points): 2.0 min on 16 vCPUs (Intel Xeon).", "Our DFT code, r²SCAN single point with band energies (16 atoms, 108 k-points, bands at 4 k-points): 26 s on 4 vCPUs (Intel Xeon).", "Our DFT code, r²SCAN DFPT Γ-point phonons, permittivity and Born charges with their ground state (16 atoms, 200 k-points, 990-point k-mesh for the density and further k-points of its own for the field's response): 4.9 min on 16 vCPUs (AMD EPYC).", "pydefect, finite-size charge corrections, 33 runs: 1 to 3 s each on 4 vCPUs (AMD EPYC), summing to 76 s.", "Its runs, timed or not, include those on the perfect crystal, and the semilocal search for the defect's structures."]}}